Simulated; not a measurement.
{"formula": "SnVS2", "space_group": "R-3m", "property": "orbital make-up of the electronic states", "method": {"name": "r²SCAN, with Löwdin's projections of the states", "program": "our DFT code", "known_error": "In our tests on 61 crystals, our DFT code and VASP agreed within 0.05 eV on a centre and 1 point on a share nine times in ten, but another choice of orbitals often changes a share by 10 to 60% of itself, and typically moves a centre by 0.1 eV, or by 0.3 for an early metal's d and 0.7 for a metal's p."}, "notes": ["Our DFT code projects the states on free atoms' orbitals, made orthogonal by Löwdin's method, and our own script averages over energy, so counts and shares are approximate.", "A shell's centre is the mean energy of the middle 80% of its filled states, over all its element's atoms, and its marks are the means around their 10% and 90% points. Its count includes its share of the bonds, so a formally empty shell has one too.", "Energies are from the Fermi level, and states are counted down to −17 eV. A shell may have gaps between its marks, so its centre is a mean and needn't be a level. Weight in a distant band can pull a mark far out, and the centre too.", "Densities of states are of both spins, and are converged to about 5%, except beside narrow peaks and in dips. Those at the Fermi level are averaged over about 0.1 eV, so beside a steep edge they take in its tail.", "The rest of the states lies in shells that aren't named, such as most elements' outer s, or in no orbital, as between the atoms. Most metals' empty p shells aren't projected on, so their neighbours' counts and shares take in part of that weight.", "These states are calculated without spin–orbit coupling, which would split Sn 5p.", "The remaining notes are on the crystal's structure and ground state.", "Without a U, r²SCAN can turn an insulating sulfide or selenide with moments into a metal, as r²SCAN did GaV₄S₈ in our tests, though most such metals had no gap in HSE06 either.", "r²SCAN can give a metal moments that are too large, or that the real one lacks, and can choose the wrong order."], "caution": "The crystal's structure or ground state is in some doubt; see the notes after the results.", "values": {"filled_shells": {"Sn 5s": {"electrons_per_atom": 1.7, "centre_eV": -6.52, "lower_mark_eV": -9.4, "upper_mark_eV": -1.6}, "Sn 5p": {"electrons_per_atom": 2.1, "centre_eV": null, "lower_mark_eV": null, "upper_mark_eV": -0.6}, "V 3d": {"electrons_per_atom": 3.7, "centre_eV": -2.29, "lower_mark_eV": -6.2, "upper_mark_eV": -0.3}, "S 3p": {"electrons_per_atom": 4.6, "centre_eV": -3.6, "lower_mark_eV": -5.7, "upper_mark_eV": -1.5}}, "states_at_the_fermi_level_per_eV_per_atom": 0.49, "mean_states_per_eV_per_atom_in_ranges_from_the_fermi_level": {"−1.5 to 0 eV": 0.49, "−0.3 to 0 eV": 0.65, "0 to 0.3 eV": 0.39, "0 to 1.5 eV": 0.38}, "shares_at_the_fermi_level_percent": {"V 3d": 50, "S 3p": 23, "Sn 5p": 18, "Sn 5s": 6, "the rest": 3}, "states_at_the_fermi_level_per_eV_per_atom_of_its_element": {"Sn 5s": 0.12, "Sn 5p": 0.35, "V 3d": 0.99, "S 3p": 0.23}}, "structure": {"cell": {"a": 3.387, "c": 24.926}, "sites": [["Sn", "3a", 0, 0, 0], ["V", "3b", 0, 0, 0.5], ["S", "6c", 0, 0, 0.111]], "relaxed_in": "r²SCAN", "starting_structure": "a calculated one from the Alexandria database"}, "ground_state": {"method": "r²SCAN", "program": "our DFT code", "energy_above_hull_meV_per_atom": 104, "magnetic_order": "antiferromagnetic"}, "notes_on_the_results": {"notes": ["Part of Sn 5p lies far down, among the s bands, which pull its lower mark down to −9.5 eV, and can pull its centre too, which comes out at −3.46 eV, so neither is given as a value.", "Within 1.5 eV of the Fermi level the density of states, per eV and atom and averaged over about 0.1 eV, is highest (0.76) at −0.35 eV. It stays above half of that from −0.83 to +0.13 eV. Within 1.5 eV of the Fermi level it is lowest (0.24) at −1.15 eV.", "The remaining notes are on the crystal's structure and ground state.", "Another structure of this formula, one built by analogy with a form of SnTaS₂, in space group P6_3/mmc, lies 12 meV per atom below the crystal.", "In its magnetic order, a distortion strains the crystal by up to 1.5% and shifts atoms by up to 0.01 Å, which is averaged out in the structure that is given."]}, "run_times": {"this_property": ["Our DFT code, r²SCAN single point with density of states (8 atoms, 726 k-points, 4,400-point k-mesh for the density of states, spin-polarised): 67 s on 16 vCPUs (AMD EPYC)."]}}